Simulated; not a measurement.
{"formula": "Hg5O4Cl2", "space_group": "Ibam", "property": "effective masses", "method": {"name": "r²SCAN without spin–orbit coupling or phonons, as the bare bands' conductivity masses, averaged over each edge's carriers at 300 K", "program": "The DFT code and BoltzTraP2 26.3.1"}, "notes": ["A carrier's mass is the harmonic mean over directions.", "The distance to the next band is the least at one k-point, among the states within 0.1 eV of the edge.", "Spin–orbit coupling on its heavy atoms can change the masses markedly.", "Coordinates of k are in the reciprocal axes of the conventional cell."], "caution": "Some of these results are doubtful; see the notes after them.", "structure": {"cell": {"a": 6.153, "b": 11.782, "c": 11.668}, "sites": [["Hg", "4a", 0, 0, 0.25], ["Hg", "8g", 0, 0.3431, 0.25], ["Hg", "8j", 0.2135, 0.1418, 0], ["O", "16k", 0.2003, 0.1458, 0.1767], ["Cl", "8j", 0.2307, 0.3933, 0]], "relaxed_in": "r²SCAN", "starting_structure": "a measured one from the Crystallography Open Database"}, "values": {"electron_mass_mₑ": 0.28, "electron_masses_by_direction_mₑ": {"along c": 0.25, "along a": 0.25, "along b": 0.36}, "electron_density_of_states_mass_mₑ": 0.27, "effective_density_of_conduction_states_at_300_K_per_cm3": 3.6e+18, "conduction_bottom_at": "Γ", "distance_to_the_next_conduction_band_eV": 2.15, "hole_mass_mₑ": 1.5, "hole_masses_by_direction_mₑ": {"along b": 0.75, "along a": 1.8, "along c": 6.8}, "hole_density_of_states_mass_mₑ": 4.3, "effective_density_of_valence_states_at_300_K_per_cm3": 2.2e+20, "valence_top_at": "near k = (0.49, 0, 0.38)", "distance_to_the_next_valence_band_eV": 0.0}, "ground_state": {"method": "r²SCAN", "program": "dft", "energy_above_hull_meV_per_atom": 0, "magnetic_order": "none"}, "notes_on_the_results": {"notes": ["The gap of these bands, 0.59 eV, is well under HSE06's with spin–orbit coupling, 1.39, so a light band's mass is probably too light.", "The remaining notes are on the crystal's structure and ground state.", "At its size, the gap in r²SCAN is typically 20 to 40% too narrow, by our tests, and can be under half the real one."], "on_the_method": {"known_error": "These bands' gap is far from HSE06's, which our tests don't cover, and a light band's mass can then be off by a factor of two or more."}}, "run_times": {"this_property": ["r²SCAN single point with band energies, 6 runs (22 atoms, 75 k-points): from 15 s (bands at 31 k-points) to 45 s (bands at 320 k-points) on 16 vCPUs (AMD EPYC), summing to 3.5 min.", "r²SCAN single point with band energies (22 atoms, 75 k-points, bands at 1 k-point): 15 s on 4 vCPUs (AMD EPYC).", "BoltzTraP2, band interpolation and Boltzmann transport (22 atoms, 6 bands, 556 irreducible k-points): 16 s on 4 vCPUs (AMD EPYC).", "Together these used 57 vCPU-minutes."]}}